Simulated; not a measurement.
{"material": "Al₀.₁₂₅Ga₀.₈₇₅N/Al₀.₃₁₂₅Ga₀.₆₈₇₅N on AlN(0001)", "family": "junctions of wurtzite nitrides and oxides", "design": {"substrate": "AlN", "face": "0001", "first": "Al0.125Ga0.875N", "second": "Al0.3125Ga0.6875N"}, "junction": "Al₀.₁₂₅Ga₀.₈₇₅N/Al₀.₃₁₂₅Ga₀.₆₈₇₅N on AlN(0001)", "substrate": "AlN", "face": "0001", "method": "VASP. Each layer is strained to the substrate's lattice and relaxed in r²SCAN+rVV10. Its band edges are HSE06's, plus the shift that spin–orbit coupling gives the valence edge in r²SCAN. A superlattice of the two, relaxed in r²SCAN, lines them up. An alloy's conduction edge is the centre of its lowest unfolded valley.", "check_against_measurements": {"summary": "Against ten measured wurtzite junctions, all with GaN or ZnO as one side, changes in the barrier for holes were worse than predicting none. That comes from ScAlN on GaN, which missed a second-hand value (Jin et al., 2020, as quoted by Lonergan et al., 2026) by 0.79 eV. Our DFT code gives the same barrier within 0.01, and the cause is unchecked. Scandium was left out of these rules after that was seen. The other nine missed by 0.07 on average, where their measured barriers average only 0.11 and none is over 0.25, so they miss the bar too. Of four barriers for electrons, two came out at about half the measured value, and one at over twice it. Larger barriers are unchecked, and the gaps weren't scored.", "properties": {"barrier for electrons": {"bar": "missed, with only four measured junctions against the six needed, which were 0.18 eV off on barriers that average 0.33", "least_change_taken_as_resolved": "0.35 eV"}, "barrier for holes": {"bar": "missed, with an error in a change of 0.25 eV, or 0.09 without one junction with scandium, where predicting no change has 0.17 and the bar is half of that", "least_change_taken_as_resolved": "0.35 eV"}}, "failed": {"barrier for holes, counting one junction with scandium, which was then left out of the family": "an error in a change of 0.25 eV, against a bar of 0.09 and 0.17 for predicting no change"}}, "limits": "The atoms are at rest and the interfaces abrupt. Each layer is taken as coherent and uniform, whether or not it could be grown so. This method's gaps are mostly too small, by up to about 0.3 eV in cubic III–V compounds, 0.5 in cubic II–VI ones and 0.9 in ZnO, so it can close a narrow gap that is really open. On this polar face the layers' polarisation gives them fields. The barriers are the steps at the interfaces, without those. An alloy's small cell can split its top valence bands without any strain, which lifts its valence edge. The small cell also mixes the valleys, so the conduction edge can lie 0.3 eV above the cell's lowest level, and is then uncertain by about 0.1. The line-up is the mean over two cuts of the alloy's cell, of which the first is shown.", "definition": "A barrier is the step in energy that a carrier meets in passing from the first layer into the second, as the mean of the superlattice's two interfaces. For electrons it is the second layer's conduction edge less the first's, and for holes the first layer's valence edge less the second's.", "barriers_eV": {"HSE06": {"electrons": 0.231, "holes": 0.152}, "HSE06 with spin–orbit coupling": {"electrons": 0.231, "holes": 0.151}}, "alignment_as_calculated": "of type I, with both carriers in the first layer, though its smaller barrier is near enough to zero for the method's error to change the type", "fields_along_0001_in_the_superlattices_layers_MV_per_cm": [-1.0, 0.7], "first_layer": {"material": "Al0.125Ga0.875N", "cell": "one special quasirandom structure of 32 atoms", "unstrained_a_by_Vegards_law_A": 3.172, "mean_strain_in_plane_percent": -2.21, "strain_along_growth_axis_percent": 1.15, "mean_tensile_stress_in_plane_GPa": -10.7, "mean_bond_lengths_A": {"Al–N": 1.874, "Ga–N": 1.925}, "band_gap_eV": {"HSE06": 3.584, "HSE06 with spin–orbit coupling": 3.584}, "HSE06_valleys_above_conduction_edge_eV": {"Γ": [0.0], "U": [1.81, 1.82, 1.81], "K": [2.38], "M": [3.08, 3.09, 3.08]}, "r2SCAN_splitting_of_top_two_valence_bands_by_strain_and_the_cells_low_symmetry_eV": 0.007, "structure_before_relaxing": {"cell_A": [[6.204, 0.0, 0.0], [-3.102, 5.373, 0.0], [0.0, 0.0, 10.449]], "symbols": ["Al", "N", "Ga", "N", "Ga", "N", "Ga", "N", "Ga", "N", "Al", "N", "Ga", "N", "Ga", "N", "Ga", "N", "Ga", "N", "Ga", "N", "Ga", "N", "Ga", "N", "Ga", "N", "Ga", "N", "Ga", "N"], "positions_A": [[-0.0, 1.791, 1.306], [-0.0, 1.791, 3.265], [1.551, 0.895, 3.918], [1.551, 0.895, 0.653], [-0.0, 1.791, 6.531], [-0.0, 1.791, 8.49], [1.551, 0.895, 9.143], [1.551, 0.895, 5.878], [-1.551, 4.477, 1.306], [-1.551, 4.477, 3.265], [-0.0, 3.582, 3.918], [-0.0, 3.582, 0.653], [-1.551, 4.477, 6.531], [-1.551, 4.477, 8.49], [-0.0, 3.582, 9.143], [-0.0, 3.582, 5.878], [3.102, 1.791, 1.306], [3.102, 1.791, 3.265], [4.653, 0.895, 3.918], [4.653, 0.895, 0.653], [3.102, 1.791, 6.531], [3.102, 1.791, 8.49], [4.653, 0.895, 9.143], [4.653, 0.895, 5.878], [1.551, 4.477, 1.306], [1.551, 4.477, 3.265], [3.102, 3.582, 3.918], [3.102, 3.582, 0.653], [1.551, 4.477, 6.531], [1.551, 4.477, 8.49], [3.102, 3.582, 9.143], [3.102, 3.582, 5.878]]}, "structure_after_relaxing": {"cell_A": [[6.204, 0.0, 0.0], [-3.102, 5.373, 0.0], [0.0, 0.0, 10.429]], "symbols": ["Al", "N", "Ga", "N", "Ga", "N", "Ga", "N", "Ga", "N", "Al", "N", "Ga", "N", "Ga", "N", "Ga", "N", "Ga", "N", "Ga", "N", "Ga", "N", "Ga", "N", "Ga", "N", "Ga", "N", "Ga", "N"], "positions_A": [[-0.0, 1.793, 1.318], [-0.0, 1.831, 3.21], [1.543, 0.899, 3.911], [1.514, 0.913, 0.668], [0.0, 1.799, 6.52], [-0.0, 1.794, 8.457], [1.546, 0.895, 9.147], [1.549, 0.897, 5.851], [-1.548, 4.477, 1.325], [-1.518, 4.459, 3.269], [-0.0, 3.574, 3.9], [0.0, 3.542, 0.662], [-1.541, 4.474, 6.517], [-1.545, 4.478, 8.462], [-0.0, 3.579, 9.149], [0.0, 3.578, 5.79], [3.102, 1.79, 1.312], [3.102, 1.792, 3.247], [4.66, 0.899, 3.911], [4.69, 0.913, 0.668], [3.102, 1.788, 6.53], [3.102, 1.787, 8.473], [4.658, 0.895, 9.147], [4.655, 0.897, 5.851], [1.548, 4.477, 1.325], [1.518, 4.459, 3.269], [3.102, 3.584, 3.923], [3.102, 3.585, 0.644], [1.541, 4.474, 6.517], [1.545, 4.478, 8.462], [3.102, 3.584, 9.133], [3.102, 3.581, 5.861]]}}, "second_layer": {"material": "Al0.3125Ga0.6875N", "cell": "one special quasirandom structure of 32 atoms", "unstrained_a_by_Vegards_law_A": 3.157, "mean_strain_in_plane_percent": -1.74, "strain_along_growth_axis_percent": 1.0, "mean_tensile_stress_in_plane_GPa": -8.4, "mean_bond_lengths_A": {"Al–N": 1.879, "Ga–N": 1.928}, "band_gap_eV": {"HSE06": 3.967, "HSE06 with spin–orbit coupling": 3.965}, "HSE06_valleys_above_conduction_edge_eV": {"Γ": [0.0], "U": [1.58, 1.57, 1.57], "K": [2.06], "M": [2.69, 2.66, 2.67]}, "r2SCAN_splitting_of_top_two_valence_bands_by_strain_and_the_cells_low_symmetry_eV": 0.011, "structure_before_relaxing": {"cell_A": [[6.204, 0.0, 0.0], [-3.102, 5.373, 0.0], [0.0, 0.0, 10.338]], "symbols": ["Al", "N", "Ga", "N", "Al", "N", "Ga", "N", "Al", "N", "Ga", "N", "Ga", "N", "Ga", "N", "Ga", "N", "Al", "N", "Ga", "N", "Ga", "N", "Al", "N", "Ga", "N", "Ga", "N", "Ga", "N"], "positions_A": [[-0.0, 1.791, 1.292], [-0.0, 1.791, 3.231], [1.551, 0.895, 3.877], [1.551, 0.895, 0.646], [-0.0, 1.791, 6.462], [-0.0, 1.791, 8.4], [1.551, 0.895, 9.046], [1.551, 0.895, 5.815], [-1.551, 4.477, 1.292], [-1.551, 4.477, 3.231], [-0.0, 3.582, 3.877], [-0.0, 3.582, 0.646], [-1.551, 4.477, 6.462], [-1.551, 4.477, 8.4], [-0.0, 3.582, 9.046], [-0.0, 3.582, 5.815], [3.102, 1.791, 1.292], [3.102, 1.791, 3.231], [4.653, 0.895, 3.877], [4.653, 0.895, 0.646], [3.102, 1.791, 6.462], [3.102, 1.791, 8.4], [4.653, 0.895, 9.046], [4.653, 0.895, 5.815], [1.551, 4.477, 1.292], [1.551, 4.477, 3.231], [3.102, 3.582, 3.877], [3.102, 3.582, 0.646], [1.551, 4.477, 6.462], [1.551, 4.477, 8.4], [3.102, 3.582, 9.046], [3.102, 3.582, 5.815]]}, "structure_after_relaxing": {"cell_A": [[6.204, 0.0, 0.0], [-3.102, 5.373, 0.0], [0.0, 0.0, 10.333]], "symbols": ["Al", "N", "Ga", "N", "Al", "N", "Ga", "N", "Al", "N", "Ga", "N", "Ga", "N", "Ga", "N", "Ga", "N", "Al", "N", "Ga", "N", "Ga", "N", "Al", "N", "Ga", "N", "Ga", "N", "Ga", "N"], "positions_A": [[-0.003, 1.79, 1.302], [-0.035, 1.771, 3.186], [1.541, 0.894, 3.872], [1.514, 0.88, 0.677], [-0.006, 1.789, 6.444], [-0.003, 1.794, 8.334], [1.541, 0.901, 9.057], [1.517, 0.913, 5.819], [-1.549, 4.478, 1.289], [-1.549, 4.48, 3.169], [0.0, 3.579, 3.861], [0.002, 3.578, 0.702], [-1.547, 4.477, 6.465], [-1.548, 4.475, 8.405], [0.002, 3.572, 9.072], [0.001, 3.543, 5.808], [3.104, 1.786, 1.308], [3.135, 1.769, 3.251], [4.662, 0.893, 3.864], [4.69, 0.877, 0.672], [3.11, 1.786, 6.451], [3.104, 1.79, 8.4], [4.663, 0.898, 9.06], [4.691, 0.913, 5.759], [1.548, 4.481, 1.301], [1.548, 4.519, 3.191], [3.101, 3.59, 3.861], [3.099, 3.619, 0.689], [1.549, 4.484, 6.453], [1.548, 4.478, 8.395], [3.1, 3.584, 9.073], [3.103, 3.585, 5.797]]}}, "superlattice_before_relaxing": {"cell_A": [[6.204, 0.0, 0.0], [-3.102, 5.373, 0.0], [0.0, 0.0, 31.142]], "symbols": ["Al", "N", "Ga", "N", "Ga", "N", "Ga", "N", "Ga", "N", "Al", "N", "Ga", "N", "Ga", "N", "Ga", "N", "Ga", "N", "Ga", "N", "Ga", "N", "Ga", "N", "Ga", "N", "Ga", "N", "Ga", "N", "Al", "N", "Ga", "N", "Ga", "N", "Al", "N", "Ga", "N", "Ga", "N", "Ga", "N", "Ga", "N", "Al", "N", "Ga", "N", "Al", "N", "Ga", "N", "Al", "N", "Ga", "N", "Ga", "N", "Ga", "N", "Ga", "N", "Al", "N", "Ga", "N", "Ga", "N", "Al", "N", "Ga", "N", "Ga", "N", "Ga", "N", "Al", "N", "Ga", "N", "Al", "N", "Ga", "N", "Ga", "N", "Al", "N", "Al", "N", "Ga", "N"], "positions_A": [[-0.0, 1.793, 1.318], [0.0, 1.831, 3.21], [1.543, 0.899, 3.911], [1.514, 0.913, 0.668], [0.0, 1.799, 6.52], [-0.0, 1.794, 8.457], [1.546, 0.895, 9.147], [1.549, 0.897, 5.851], [-1.548, 4.477, 1.325], [-1.518, 4.459, 3.269], [-0.0, 3.574, 3.9], [0.0, 3.542, 0.662], [-1.541, 4.474, 6.517], [-1.545, 4.478, 8.462], [-0.0, 3.579, 9.149], [0.0, 3.578, 5.79], [3.102, 1.79, 1.312], [3.102, 1.792, 3.247], [4.66, 0.899, 3.911], [4.69, 0.913, 0.668], [3.102, 1.788, 6.53], [3.102, 1.787, 8.473], [4.658, 0.895, 9.147], [4.655, 0.897, 5.851], [1.548, 4.477, 1.325], [1.518, 4.459, 3.269], [3.102, 3.584, 3.923], [3.102, 3.585, 0.644], [1.541, 4.474, 6.517], [1.545, 4.478, 8.462], [3.102, 3.584, 9.133], [3.102, 3.581, 5.861], [-0.0, 1.793, 11.746], [0.0, 1.831, 13.639], [1.543, 0.899, 14.339], [1.514, 0.913, 11.096], [-1.548, 4.477, 11.753], [-1.518, 4.459, 13.698], [-0.0, 3.574, 14.329], [0.0, 3.542, 11.091], [3.102, 1.79, 11.741], [3.102, 1.792, 13.676], [4.66, 0.899, 14.339], [4.69, 0.913, 11.096], [1.548, 4.477, 11.753], [1.518, 4.459, 13.698], [3.102, 3.584, 14.351], [3.102, 3.585, 11.072], [-0.003, 1.79, 16.945], [-0.035, 1.771, 18.829], [1.541, 0.894, 19.515], [1.514, 0.88, 16.32], [-0.006, 1.789, 22.086], [-0.003, 1.794, 23.976], [1.541, 0.901, 24.7], [1.517, 0.913, 21.462], [-1.549, 4.478, 16.932], [-1.549, 4.48, 18.812], [0.0, 3.579, 19.503], [0.002, 3.578, 16.345], [-1.547, 4.477, 22.108], [-1.548, 4.475, 24.048], [0.002, 3.572, 24.714], [0.001, 3.543, 21.451], [3.104, 1.786, 16.951], [3.135, 1.769, 18.894], [4.662, 0.893, 19.507], [4.69, 0.877, 16.315], [3.11, 1.786, 22.094], [3.104, 1.79, 24.043], [4.663, 0.898, 24.703], [4.691, 0.913, 21.402], [1.548, 4.481, 16.944], [1.548, 4.519, 18.834], [3.101, 3.59, 19.504], [3.099, 3.619, 16.332], [1.549, 4.484, 22.096], [1.548, 4.478, 24.038], [3.1, 3.584, 24.716], [3.103, 3.585, 21.439], [-0.003, 1.79, 27.277], [-0.035, 1.771, 29.162], [1.541, 0.894, 29.848], [1.514, 0.88, 26.653], [-1.549, 4.478, 27.264], [-1.549, 4.48, 29.145], [0.0, 3.579, 29.836], [0.002, 3.578, 26.677], [3.104, 1.786, 27.284], [3.135, 1.769, 29.226], [4.662, 0.893, 29.839], [4.69, 0.877, 26.648], [1.548, 4.481, 27.276], [1.548, 4.519, 29.167], [3.101, 3.59, 29.836], [3.099, 3.619, 26.665]]}, "superlattice_after_relaxing": {"cell_A": [[6.204, 0.0, 0.0], [-3.102, 5.373, 0.0], [0.0, 0.0, 31.142]], "symbols": ["Al", "N", "Ga", "N", "Ga", "N", "Ga", "N", "Ga", "N", "Al", "N", "Ga", "N", "Ga", "N", "Ga", "N", "Ga", "N", "Ga", "N", "Ga", "N", "Ga", "N", "Ga", "N", "Ga", "N", "Ga", "N", "Al", "N", "Ga", "N", "Ga", "N", "Al", "N", "Ga", "N", "Ga", "N", "Ga", "N", "Ga", "N", "Al", "N", "Ga", "N", "Al", "N", "Ga", "N", "Al", "N", "Ga", "N", "Ga", "N", "Ga", "N", "Ga", "N", "Al", "N", "Ga", "N", "Ga", "N", "Al", "N", "Ga", "N", "Ga", "N", "Ga", "N", "Al", "N", "Ga", "N", "Al", "N", "Ga", "N", "Ga", "N", "Al", "N", "Al", "N", "Ga", "N"], "positions_A": [[-0.006, 1.792, 1.302], [-0.003, 1.832, 3.201], [1.544, 0.902, 3.901], [1.513, 0.913, 0.669], [0.001, 1.798, 6.522], [0.0, 1.792, 8.466], [1.547, 0.894, 9.157], [1.55, 0.897, 5.849], [-1.545, 4.476, 1.323], [-1.517, 4.459, 3.269], [0.001, 3.574, 3.895], [0.001, 3.544, 0.652], [-1.541, 4.474, 6.516], [-1.546, 4.477, 8.468], [-0.0, 3.579, 9.157], [0.001, 3.577, 5.79], [3.11, 1.787, 1.294], [3.105, 1.791, 3.236], [4.661, 0.9, 3.908], [4.694, 0.913, 0.608], [3.102, 1.788, 6.534], [3.102, 1.787, 8.483], [4.658, 0.895, 9.157], [4.655, 0.896, 5.853], [1.547, 4.485, 1.311], [1.517, 4.461, 3.261], [3.101, 3.583, 3.915], [3.103, 3.589, 0.646], [1.542, 4.473, 6.519], [1.546, 4.477, 8.471], [3.103, 3.584, 9.144], [3.102, 3.58, 5.86], [0.0, 1.795, 11.76], [0.001, 1.835, 13.657], [1.54, 0.9, 14.363], [1.514, 0.912, 11.114], [-1.547, 4.475, 11.773], [-1.515, 4.456, 13.725], [0.001, 3.573, 14.362], [-0.0, 3.542, 11.105], [3.102, 1.789, 11.76], [3.102, 1.792, 13.703], [4.664, 0.898, 14.358], [4.69, 0.912, 11.114], [1.547, 4.474, 11.77], [1.515, 4.456, 13.72], [3.1, 3.585, 14.377], [3.103, 3.585, 11.09], [-0.003, 1.797, 16.923], [-0.035, 1.774, 18.811], [1.54, 0.893, 19.503], [1.515, 0.879, 16.312], [-0.006, 1.788, 22.08], [-0.003, 1.792, 23.973], [1.541, 0.902, 24.703], [1.516, 0.912, 21.452], [-1.542, 4.474, 16.91], [-1.545, 4.478, 18.794], [0.0, 3.579, 19.496], [0.002, 3.577, 16.273], [-1.548, 4.477, 22.105], [-1.549, 4.476, 24.047], [0.002, 3.571, 24.712], [0.0, 3.543, 21.445], [3.105, 1.786, 16.942], [3.134, 1.768, 18.884], [4.663, 0.892, 19.491], [4.69, 0.876, 16.303], [3.111, 1.786, 22.085], [3.104, 1.79, 24.037], [4.662, 0.898, 24.704], [4.692, 0.913, 21.389], [1.542, 4.477, 16.921], [1.544, 4.518, 18.815], [3.101, 3.591, 19.487], [3.1, 3.618, 16.323], [1.55, 4.485, 22.09], [1.548, 4.478, 24.034], [3.099, 3.583, 24.715], [3.103, 3.585, 21.427], [-0.004, 1.791, 27.283], [-0.036, 1.772, 29.169], [1.538, 0.894, 29.863], [1.514, 0.881, 26.657], [-1.55, 4.479, 27.27], [-1.549, 4.482, 29.151], [-0.001, 3.58, 29.846], [0.002, 3.578, 26.679], [3.103, 1.788, 27.296], [3.134, 1.77, 29.24], [4.663, 0.894, 29.852], [4.688, 0.878, 26.652], [1.548, 4.481, 27.282], [1.547, 4.521, 29.174], [3.1, 3.593, 29.849], [3.098, 3.619, 26.667]]}, "run_times": ["r²SCAN+rVV10 relaxation of a strained layer in VASP, 2 runs (32 atoms): 805 to 1,243 s each on 16 vCPUs (AMD EPYC).", "r²SCAN and HSE06 levels of a strained layer in VASP, 2 runs (32 atoms): 1,701 to 3,158 s each on 16 vCPUs (AMD EPYC, Intel Xeon).", "r²SCAN levels of a strained layer, without and with spin–orbit coupling, in VASP, 2 runs (32 atoms): 857 to 1,049 s each on 16 vCPUs (AMD EPYC, Intel Xeon).", "r²SCAN relaxation of the superlattice in VASP, 2 runs (96 atoms): 2,003 to 3,511 s each on 60 vCPUs (AMD EPYC)."]}